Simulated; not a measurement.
{"formula": "BaPb2SnBr8", "space_group": "P2/m", "property": "effective masses", "method": {"name": "r²SCAN+rVV10 without spin–orbit coupling or phonons, as the bare bands' conductivity masses, averaged over each edge's carriers at 300 K", "program": "The DFT code and BoltzTraP2 26.3.1", "known_error": "Without spin–orbit coupling, masses in compounds of Tl, Pb, Bi, Po or At can be far off, and in our tests on two lead chalcogenides were about four times the measured ones or more."}, "notes": ["A carrier's mass is the harmonic mean over directions.", "The distance to the next band is the least at one k-point, among the states within 0.1 eV of the edge.", "Spin–orbit coupling on its heavy atoms can change the masses markedly.", "Coordinates of k are in the reciprocal axes of the conventional cell.", "The remaining notes are on the crystal's structure and ground state.", "Without spin–orbit coupling, the gap in r²SCAN+rVV10 of a halide of Tl or Pb is typically about 10% too narrow.", "With spin–orbit coupling a gap in r²SCAN+rVV10 is usually too narrow, so it needn't be nearer the real one than the gap without."], "values": {"electron_mass_mₑ": 0.65, "electron_masses_by_direction_mₑ": {"along b": 0.34, "at 11° from c": 0.76, "at 11° from the normal to the bc plane": 2.8}, "electron_density_of_states_mass_mₑ": 1.3, "effective_density_of_conduction_states_at_300_K_per_cm3": 3.6e+19, "conduction_bottom_at": "near k = (0.21, 0, −0.01)", "distance_to_the_next_conduction_band_eV": 0.24, "hole_mass_mₑ": 0.92, "hole_masses_by_direction_mₑ": {"at 10° from [101]": 0.6, "along b": 0.83, "at 10° from [10−1]": 2.4}, "hole_density_of_states_mass_mₑ": 1.1, "effective_density_of_valence_states_at_300_K_per_cm3": 2.9e+19, "valence_top_at": "zone-boundary point k = (0, 0.5, 0)", "distance_to_the_next_valence_band_eV": 0.91}, "structure": {"cell": {"a": 6.975, "b": 9.168, "c": 6.97, "beta": 90.46}, "sites": [["Ba", "1a", 0, 0, 0], ["Pb", "2l", 0.5, 0.2579, 0.5], ["Sn", "1b", 0, 0.5, 0], ["Br", "2m", 0.2547, 0, 0.6214], ["Br", "2n", 0.2424, 0.5, 0.6472], ["Br", "4o", 0.259, 0.2675, 0.1396]], "relaxed_in": "r²SCAN+rVV10", "starting_structure": "a calculated one from the Alexandria database"}, "ground_state": {"method": "r²SCAN+rVV10", "program": "dft", "energy_above_hull_meV_per_atom": 73, "magnetic_order": "none"}, "run_times": {"this_property": ["r²SCAN+rVV10 single point with band energies, 6 runs (12 atoms, 24 k-points): from 8 s (bands at 40 k-points) to 29 s (bands at 320 k-points) on 16 vCPUs (Intel Xeon), summing to 1.9 min.", "r²SCAN+rVV10 single point with band energies (12 atoms, 24 k-points, bands at 1 k-point): 9 s on 4 vCPUs (Intel Xeon).", "BoltzTraP2, band interpolation and Boltzmann transport (12 atoms, 4 bands, 765 irreducible k-points): 14 s on 4 vCPUs (Intel Xeon).", "Together these used 31 vCPU-minutes."]}}